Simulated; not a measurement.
{"film": "amorphous In–Ga oxide (In:Ga = 1:5)", "defect": "one added H", "method": "Plane-wave PAW DFT in VASP 6.6.1, with the potentials In_d, Ga_d_GW, Zn, O and H, at 450 eV, in a periodic amorphous cell of about 72 metal atoms, made self-consistent at the one k-point (¼, ¼, ¼). Each run begins with a rough one in PBEsol, which in a charged cell gives a BRMIX warning, as it starts from neutral atoms. Every run is a single point at a structure that r²SCAN relaxed in our DFT code, in a cell that a learned potential had quenched. A defect's structure is a minimum from a search about one site. It needn't be the lowest there, nor its charge the stable one. The cell has one defect for about 100 O, and a uniform background cancels any charge. Its O are matched to the perfect film's by the least movement, which also names any vacant site, and a distance from the defect is from the nearest of that site and its H. r²SCAN and LAK are meta-GGAs, and HSE06 is a screened hybrid. A shift is a core electron's binding energy, as XPS sees it, less its element's mean in the perfect cell. An initial-state shift has no hole, and is that of the depth of r²SCAN's 1s level, for the metals too. A shift with the hole comes from the cost in total energy of taking an electron from one atom's O 1s, In 3d, Ga 2p or Zn 2p shell and out of the cell, while the valence electrons relax, without spin, and the atoms and the other core electrons are held. That cost less the 1s level's depth is set against its mean over eight O, or two atoms of that metal, drawn at random from the perfect cell, and the difference is added to the initial-state shift. A defect's cell is aligned with the perfect one on the levels of the half of the atoms that lie furthest from the defect. The atoms described are any hydroxyl's O, the nearest metal to any H on metal and, where electrons are trapped, the nearby metal or pair of metals whose spheres gain most s electrons in r²SCAN. Beside an H, those must also match the metals that hold the electrons in our DFT code. If that leaves no O or no metal, the most changed one is added, which is that within 4 Å whose 1s level the defect moves most, up or down. In, Ga and Zn count as bonded to O within 2.65, 2.35 and 2.5 Å, and to H within 2.45, 2.2 and 2.25, and H to O within 1.3.", "film's_making": "The film is modelled by 8 cubic, periodic and stoichiometric cells of 180 atoms, with no surface and no hydrogen of their own. A learned potential cooled each from a melt, at 10 K/ps from 1,900 to 700 K, at no pressure. r²SCAN relaxed the cells to zero pressure, though a cube keeps a shear stress of about 1 GPa, and aged them: it put a vacancy (neutral, and +2) or a proton at each O, or a hydride beside each metal atom, relaxed, undid that and relaxed again, and kept any form that was over 0.04 eV lower with no O–O or metal–metal bond. A wider search can still find lower ones. A sputtered or ALD film isn't made so, and its structure may differ.", "known_errors": "An initial-state shift can have the wrong sign beside a defect: in our first 450 or so defects, r²SCAN's hole added 0.4 to 1.0 eV at a hydroxyl, and took 0.3 to 1.0 eV from a metal with trapped electrons, 0.2 ± 0.1 from a hydride's metal and 0.1 ± 0.2 from an O beside a vacancy. Beside a charged defect that was alone, with no free carriers, the shifts would be roughly 0.2 eV higher for each positive charge and lower for each negative one, which can be 100% of them, and that isn't added. The few drawn atoms leave the zero of the shifts with a hole unsure by about 0.04 eV, or 8% of a shift of 0.5 eV. In five defects' cells, a cutoff of 600 eV or four k-points moved r²SCAN's shifts by at most 0.01 eV, or 2% of their mean size. Between gases, such shifts were within about 5% of those of PySCF with all electrons, though each metal had only two or three gases. No larger cell was tried, and no second code has repeated a film.", "lab_check": "Against hydroxyls' measured O 1s shifts in eight crystalline hydroxides and oxyhydroxides, r²SCAN's were 14% (0.16 eV) off on average, mostly too small, which passes our bar of 25%. LAK's and HSE06's were 12% off. In amorphous InGaZnO₄, ZnGa₂O₄ and ZnAl₂O₄, seven separations of O 1s from a metal's line, less the same in that metal's own oxide, were 92% (0.23 eV) off in r²SCAN, which misses that bar, though the sources themselves scatter by 0.1 to 0.3 eV. The shifts of metal–metal bonds in GaSe and InSe had the right sign and were 33% too small, but are too few for a test. No shift at a vacancy or a hydride was checked.", "series": "XPS shifts: added H atoms in amorphous In–Ga oxide (In:Ga = 1:5)", "cell": {"name": "cell 1, site 116", "atoms_with_no_defect": "In12 Ga60 O108", "side_Å": 12.97, "film's_density_g/cm³": 5.5}, "charge": "+1", "hydrogen_is": "a hydroxyl", "atoms_within_4_Å_of_the_defect_or_described_below,_by_their_numbers_in_this_cell,_xyz_in_Å": "H 180: 0.00 0.00 0.00; O 160: 0.19 -0.92 0.26; O 153: 0.65 1.51 -0.94; Ga 14: 0.51 -1.88 -1.32; Ga 31: 2.09 1.44 0.17; O 116: 1.49 1.02 1.91; In 9: -0.88 -1.63 2.03; Ga 42: -0.78 2.61 -0.73; O 136: 1.15 -0.52 -2.59; O 154: -1.47 0.31 2.47; O 174: -2.32 1.85 -0.08; Ga 41: 2.21 -0.85 1.80; O 140: 3.00 -0.16 0.14; O 124: -1.31 -1.96 -2.01; Ga 65: 0.29 1.11 -3.12; Ga 28: 0.02 1.24 3.29; O 103: 0.84 -1.13 3.25; O 106: 1.99 -2.63 1.30; O 146: -1.81 -3.02 0.83; O 97: -1.17 2.33 -2.54; Ga 66: -3.03 -1.45 -1.58; O 78: -3.58 -1.14 0.14; O 133: 2.43 -2.54 -1.54; O 177: 0.41 -3.79 -0.91; O 83: -0.89 2.81 2.61; In 8: -2.80 1.88 2.05", "atoms": [{"line": "O 1s of atom 160", "is": "a hydroxyl's O", "neighbours_(and_how_many_O_each_metal_has)": "Ga at 1.87 Å (5 O), In at 2.19 Å (5 O); H at 0.978 Å", "from_the_defect_Å": 0.98, "in_the_perfect_film": "Ga at 1.82 Å (5 O), Ga at 2.07 Å (6 O), In at 2.08 Å (5 O)", "moved_from_there_Å": 0.28, "initial-state_shift_in_r²SCAN_eV": 0.81, "of_which_the_change_from_the_perfect_film_eV": 1.53, "shift_with_the_hole_eV": {"r²SCAN": 1.34, "LAK": 1.46, "HSE06": 1.35}}, {"line": "Ga 2p of atom 41", "is": "the most changed metal within 4 Å", "neighbours": "O at 1.86, 1.86, 1.96, 2.01 and 2.02 Å; nearest metal Ga at 2.81 Å", "from_the_defect_Å": 2.97, "in_the_perfect_film": "O at 1.88, 1.94, 1.97, 2.03, 2.07 and 2.07 Å; nearest metal Ga at 2.75 Å", "moved_from_there_Å": 0.19, "initial-state_shift_in_r²SCAN_eV": -0.15, "of_which_the_change_from_the_perfect_film_eV": 0.4, "shift_with_the_hole_eV": {"r²SCAN": -0.17, "LAK": -0.13, "HSE06": -0.17}}], "other_atoms_within_4_Å": {"columns": "the atom (and its neighbours), its distance from the defect in Å, its initial-state shift in r²SCAN, and the change in that from the perfect film, in eV", "rows": ["O 153 (Ga3) 1.90 0.18 0.12", "Ga 14 (5 O) 2.35 0.35 0.34", "Ga 31 (4 O) 2.55 -0.05 0.14", "O 116 (Ga4) 2.63 -0.09 0.18", "In 9 (5 O) 2.75 0.07 0.34", "Ga 42 (4 O) 2.82 0.18 -0.01", "O 136 (Ga3) 2.88 -0.02 0.16", "O 154 (In2Ga, was In2Ga2) 2.89 -0.52 -0.08", "O 174 (InGa2) 2.97 0.09 0.00", "O 140 (Ga3) 3.00 -0.21 0.18", "O 124 (Ga3) 3.10 0.23 0.06", "Ga 65 (5 O) 3.33 0.35 0.09", "Ga 28 (5 O) 3.52 -0.27 -0.02", "O 103 (InGa2) 3.54 0.26 0.25", "O 106 (Ga3) 3.55 -0.22 0.37", "O 146 (In2Ga) 3.62 -0.18 0.12", "O 97 (Ga3) 3.64 0.42 0.09", "Ga 66 (4 O) 3.71 0.15 0.04", "O 78 (InGa2) 3.76 0.24 0.01", "O 133 (Ga4) 3.84 0.25 0.14", "O 177 (Ga3) 3.92 0.01 0.17", "O 83 (InGa2) 3.93 -0.25 0.03", "In 8 (6 O) 3.95 -0.06 -0.01"]}, "initial-state_shifts_in_r²SCAN_of_the_cell's_107_O_other_than_a_hydroxyl's": {"mean_change_from_the_perfect_film_of_the_15_within_4_Å_eV": 0.12, "greatest_eV": {"here": 0.83, "at_the_same_sites_in_the_perfect_film": 0.76}, "number_over_+0.8_eV": {"here": 1, "at_the_same_sites_in_the_perfect_film": 0}}, "rough_addition_to_the_shifts_beside_the_defect_if_it_were_alone,_with_no_background_or_free_carriers,_as_a_point_charge_in_the_film's_calculated_static_permittivity_eV": 0.22, "mean_seconds_for_one_hole_on_16_vCPUs,_with_the_last_two_starting_from_r²SCAN's_orbitals": {"the start in PBEsol": 279, "r²SCAN": 392, "LAK": 421, "HSE06": 3003}, "run_times": ["r²SCAN ground state, with core levels and field gradients, in VASP, 2 runs (180 to 181 atoms): 590 to 635 s each on 16 vCPUs (AMD EPYC, Intel Xeon).", "single points with a core hole in r²SCAN, then LAK, then HSE06, in VASP, 2 runs (181 atoms): 4,054 to 4,140 s each on 16 vCPUs (Intel Xeon).", "LAK ground state, with core levels and field gradients, in VASP (181 atoms): 818 s on 16 vCPUs (Intel Xeon).", "HSE06 ground state, with core levels and field gradients, in VASP (181 atoms): 4,056 s on 16 vCPUs (AMD EPYC)."]}